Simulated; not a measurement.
{"formula": "La2O3", "space_group": "P-3m1", "property": "point defect", "of": {"defect": "Mg on La's site"}, "method": {"name": "HSE06 supercell at one k-point, with the atoms relaxed from where r²SCAN left them after a search in PBEsol, and corrected for its size, with r²SCAN's changes of energy in a larger supercell of 120 atoms", "program": "VASP 6.6.1, with our DFT code for the band gap and the permittivities, and pydefect 0.10.1 for the correction", "known_error": "Only two deep acceptors' levels were checked, which were 0.06 and 0.13 eV deeper than measured; those tests had no larger supercell and no relaxation in the hybrid."}, "notes": ["Charges from +3 to −1 were calculated, in a supercell of 60 atoms whose images lie 10.0 Å apart. There, at one mean-value k-point, away from Γ, VASP relaxed 20 defect structures with PBEsol, and then, with r²SCAN, the best at each charge that the defect held. A relaxation stops, often at its first step in the second functional, once it is predicted to gain under 4 meV more in the first or 8 meV in the second, and that gain is counted. One that runs out of steps may have up to 50 meV left. The size correction (after Kumagai and Oba) uses a static permittivity of 26 to 27 by axis.", "The remaining notes are on the crystal's structure and ground state.", "The gap in r²SCAN is typically 20 to 30% too narrow, by our tests."], "caution": "Some of these results are doubtful; see the notes after them.", "structure": {"cell": {"a": 3.935, "c": 6.126}, "sites": [["La", "2d", "1/3", "2/3", 0.2461], ["O", "1a", 0, 0, 0], ["O", "2d", "1/3", "2/3", 0.6461]], "relaxed_in": "r²SCAN", "starting_structure": "a calculated one from the Materials Project"}, "values": {"host_band_gap_eV": 5.28, "stable_charges": [2, 1, -1], "further_charges_may_be_stable": true, "transition_levels": [{"charges": "+2/+1", "above_valence_band_eV": 0.53, "below_conduction_band_eV": 4.74}, {"charges": "+1/-1", "above_valence_band_eV": 1.32, "below_conduction_band_eV": 3.95}]}, "ground_state": {"method": "r²SCAN", "program": "our DFT code", "energy_above_hull_meV_per_atom": 0, "magnetic_order": "none"}, "notes_on_the_results": {"notes": ["VASP then relaxed the perfect cell and six of the defect's structures in HSE06, on the same lattice. The perfect cell's atoms moved by up to 0.01 Å, which gained 0.01 eV, and the defect's structures were given the same moves beforehand. The valence-band top is the perfect cell's highest level, moved by r²SCAN's step from its k-point to the true top. The gap of 5.28 eV is HSE06's by our DFT code on r²SCAN's structure, less the 0.01 eV by which relaxing narrowed it at the cell's k-point.", "With r²SCAN, VASP also relaxed the states that are stable or nearly so in a larger supercell, of 120 atoms whose images lie 13.6 Å apart, and corrected them likewise. That changed their energies by +0.07 eV at +2, +0.08 eV at +1, +0.01 eV at 0 and +0.07 eV at −1. HSE06 wasn't run in that cell, and its energies at those charges are given the same changes.", "As the Fermi level rises through the gap, the defect's charge goes from +2 to +1, then −1. (+2/+1) lies 0.53 eV above the valence-band top and 4.74 eV below the conduction-band bottom. (+1/−1) lies 1.32 eV above the valence-band top and 3.95 eV below the conduction-band bottom. It takes more than one electron at once (negative U), and there the charge 0 lies 0.53 eV higher.", "Counting from the valence-band top, the study from r²SCAN's energies, in HSE06's gap of 5.29 eV on r²SCAN's structure, has (+1/−1) at 1.20 eV.", "At a charge of −1, it has 4 O at 2.02 Å, where La had 7 O at 2.36 to 2.73 Å (of which 3 O are now 3.44 Å away), and lies 0.7 Å off the site. At a charge of +1, it has 4 O at 1.98 to 2.06 Å, where La had 7 O at 2.36 to 2.73 Å (of which 3 O are now 3.03 to 3.56 Å away), and lies 0.5 Å off the site, and one O atom has moved 1.8 Å off its site. At a charge of +2, with one unpaired electron and 81% of the atoms' spin on one O, it has 4 O at 1.97 to 2.05 Å, where La had 7 O at 2.36 to 2.73 Å (of which 3 O are now 3.01 to 3.40 Å away), and lies 0.5 Å off the site, and one O atom has moved 1.8 Å off its site.", "At a charge of +3 the run of a structure that isn't among the stable ones in r²SCAN didn't finish soundly, and is left out.", "The defect's own relaxation in HSE06 gained 0.23 eV at +2, 0.04 eV at +1, 0.02 eV at 0 and 0.02 eV at −1.", "Much of the conduction-band bottom lies on La, whose 4f levels r²SCAN misplaces, so the defect's levels are less sure than usual.", "Places off the site weren't searched at a charge of −1, and so small an ion may lie lower at one. This Mg has no valence electron left to give once the defect's charge is −1, so at +1 the further holes are on the host's atoms, some of which may have formed a new bond. Only the nearest neighbours are listed, so longer bonds may be left out.", "HSE06 often makes so wide a gap too narrow, by a few tenths of an eV or, in the widest, by over 2 eV, so levels may lie further from one edge or both than is given, and one just inside the true gap may be missed."]}, "run_times": {"this_property": ["Our DFT code, r²SCAN single point (5 atoms, 144 k-points): 5 s on 4 vCPUs (AMD EPYC).", "Our DFT code, HSE06 single point with band energies (5 atoms, 75 k-points, bands at 7 k-points): 27 s on 16 vCPUs (AMD EPYC).", "Our DFT code, r²SCAN single point with band energies (5 atoms, 288 k-points, bands at 4 k-points): 5 s on 4 vCPUs (AMD EPYC).", "Our DFT code, r²SCAN DFPT Γ-point phonons, permittivity and Born charges with their ground state (5 atoms, 144 k-points, further k-points of its own for the field's response): 17 s on 4 vCPUs (AMD EPYC).", "pydefect, finite-size charge corrections, 34 runs: 2 to 5 s each on 4 vCPUs, summing to 74 s.", "Its runs, timed or not, include those on the perfect crystal, and the semilocal search for the defect's structures."]}}